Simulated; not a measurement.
{"formula": "C8H6BrNS2", "space_group": "P2_1", "property": "band gap under pressure", "method": {"name": "r²SCAN+rVV10, from cells of slightly less and more volume with the shape and atoms relaxed, at 0 K", "program": "dft", "known_error": "In our tests of r²SCAN on nine mostly stiff crystals without moments, the gap's dE/d ln V was on average 1.0 eV from the measured one and its dE/dP 7 meV per GPa, though a soft crystal's error per GPa can be many times that."}, "notes": ["Its molecules, chains or layers are only weakly bound to one another, so the modulus, and any slope per GPa, is rough.", "The remaining notes are on the crystal's structure and ground state.", "In a crystal of molecules, the gap in r²SCAN+rVV10 was typically 35 to 45% narrower than by G₀W₀ in our tests."], "structure": {"cell": {"a": 9.74, "b": 3.893, "c": 11.563, "beta": 96.32}, "sites": [["C", "2a", 0.1038, 0, 0.3446], ["C", "2a", 0.1226, 0.0817, 0.8932], ["C", "2a", 0.1416, 0.9228, 0.4609], ["C", "2a", 0.1916, 0.9095, 0.262], ["C", "2a", 0.2658, 0.7528, 0.4938], ["C", "2a", 0.2705, 0.862, 0.0918], ["C", "2a", 0.3177, 0.7424, 0.299], ["C", "2a", 0.3565, 0.6603, 0.4149], ["H", "2a", 0.0076, 0.1325, 0.3177], ["H", "2a", 0.0403, 0.8937, 0.8974], ["H", "2a", 0.0755, 0.9963, 0.5262], ["H", "2a", 0.1031, 0.3089, 0.9435], ["H", "2a", 0.1307, 0.1535, 0.8031], ["H", "2a", 0.4521, 0.527, 0.4421], ["N", "2a", 0.1679, 0.9734, 0.1443], ["S", "2a", 0.2882, 0.9009, 0.9453], ["S", "2a", 0.407, 0.6656, 0.1804], ["Br", "2a", 0.3126, 0.6366, 0.6532]], "relaxed_in": "r²SCAN+rVV10", "starting_structure": "a measured one from the Crystallography Open Database"}, "values": {"gap_slope_with_pressure_meV_per_GPa": -175, "gap_slope_with_log_volume_eV": 2.13, "least_direct_gap_slope_with_log_volume_eV": 1.42, "hydrostatic_bulk_modulus_GPa": 12.2}, "ground_state": {"method": "r²SCAN+rVV10", "program": "dft", "energy_above_hull_meV_per_atom": 262, "band_gap_eV": 3.05, "magnetic_order": "none"}, "notes_on_the_results": {"notes": ["With 2% less and more volume (steps of 0.02 in ln V), and the shape and atoms relaxed, the pressure changes by +0.26 and −0.22 GPa, which is a bulk modulus of 12.2 GPa. Each 1% of volume changes a by 0.32%, b by 0.51% and c by 0.17%, and the angles too.", "The r²SCAN+rVV10 gap changes by −44 meV when squeezed and by +41 meV when stretched, so dE/d ln V is 2.13 eV and dE/dP is −174.8 meV per GPa.", "The least direct gap changes by −29 meV when squeezed and by +28 meV when stretched, so its dE/d ln V is 1.42 eV and its dE/dP is −116.8 meV per GPa."]}, "run_times": {"this_property": ["r²SCAN+rVV10 relaxation in a fixed cell, 9 runs (36 atoms, 96 k-points): from 25 s (1 step) to 1.9 min (9 steps) on 16 vCPUs (Intel Xeon), summing to 9.1 min.", "r²SCAN+rVV10 single point with band energies, 3 runs (36 atoms, 24 k-points): from 21 s to 26 s (both of those: bands at 36 k-points) on 16 vCPUs (Intel Xeon), summing to 72 s.", "Together these used 2.7 vCPU-hours."]}}